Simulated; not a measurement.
{"formula": "Ag2MgSnS4", "space_group": "I-4", "property": "pair of antisites", "of": {"defect": "Ag and Mg on each other's sites", "charge": 0}, "method": {"name": "r²SCAN supercell, relaxed in a fixed cell", "program": "dft", "known_error": "It wasn't checked against measurement; in our tests larger cells changed it by up to 0.52 eV, and may change it by more where the two atoms aren't neighbours or leave their sites."}, "notes": ["Two nearby atoms of unlike elements, from among Ag, Mg and Sn, were exchanged in a supercell of 64 atoms that repeats every 11.7 Å, and all atoms were relaxed in the fixed cell.", "Only the neutral defect was calculated, though in a crystal with a gap a charged one may cost less.", "An element's sites are numbered in the order in which the structure lists them.", "The values leave out spin–orbit coupling.", "The remaining notes are on the crystal's structure and ground state.", "r²SCAN puts Cu's and Ag's filled d levels too high, so such a compound's gap is typically 0.6 to 1.1 eV too narrow, and can close."], "values": {"energy_to_exchange_two_nearby_atoms_eV": 0.37}, "structure": {"cell": {"a": 5.84, "c": 11.214}, "sites": [["Ag", "2a", 0, 0, 0], ["Ag", "2c", 0, 0.5, 0.25], ["Mg", "2b", 0, 0, 0.5], ["Sn", "2d", 0, 0.5, 0.75], ["S", "8g", 0.2306, 0.254, 0.6254]], "relaxed_in": "r²SCAN", "starting_structure": "a calculated one from the Alexandria database"}, "ground_state": {"method": "r²SCAN", "program": "dft", "energy_above_hull_meV_per_atom": 5, "magnetic_order": "none"}, "notes_on_the_results": {"notes": ["The cheapest pair is Ag1–Mg (4.13 Å), whose exchange takes 0.37 eV.", "The mean distance to the atoms that were nearest to each site goes from 2.55 to 2.47 Å with Mg on Ag1's site (4 S) and from 2.45 to 2.53 Å with Ag on Mg's site (4 S).", "The crystal's gap in r²SCAN is 1.26 eV, and the swap leaves no level deep in it, and no free electrons or holes. Its filled levels lie up to about 0.1 eV above the valence band.", "A learned potential (PET-OMat) gave DFT its first guesses, and found no other low minimum by pushing the atoms around this pair, leaving aside any in which it goes back. Also relaxed: Ag2–Mg (4.05 Å), 0.08 eV higher; Mg–Sn (4.05 Å), 0.90 eV higher. Further pairs were relaxed only with that potential, which puts Ag2–Sn (4.13 Å) and Ag1–Sn (4.05 Å) higher, though it can misrank them."]}, "run_times": {"this_property": ["The learned potential PET-OMat, relaxations of a supercell with an antisite pair (64 atoms, 5 defect positions): 33 s on 16 vCPUs (Intel Xeon).", "r²SCAN relaxation in a fixed cell, 4 runs (64 atoms, 9 k-points, 4 steps): 45 to 50 s each on 16 vCPUs (AMD EPYC), summing to 3.2 min.", "r²SCAN single point, 8 runs (64 atoms): from 47 s (16 k-points) to 58 s (9 k-points, spin-polarised) on 16 vCPUs (AMD EPYC), summing to 6.9 min.", "r²SCAN single point, 2 runs (8 atoms): 10 s (128 k-points) and 10 s (72 k-points) on 4 vCPUs (AMD EPYC).", "Together these used 2.8 vCPU-hours.", "Its runs, timed or not, include those on the perfect crystal."]}}